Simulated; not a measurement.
{"material": "Ni8Bi8SI", "space_group": "P4 (75)", "method": "Plane-wave PAW DFT in our DFT code, on a perfect, fully ordered crystal, which may really be disordered, or stable only at another pressure or temperature. The main method, r²SCAN, relaxed it at 0 K within its space group, and searched its primitive cell for a lower electronic or magnetic state. Its Fermi surface is in r²SCAN, PBEsol, LAK (the meta-GGA of Lebeda, Aschebrock and Kümmel), HSE06 and r²SCAN with spin–orbit coupling, all from that structure and any moments, with no further search. Spin–orbit coupling is left out unless it's named. The interpolated bands were cut into sheets at a row of energies, for a thermal mean at 295 K, and Chambers's formula was summed over the electrons' semiclassical orbits on them, without magnetic breakdown. Except in any section on phonons, the scattering isn't calculated. Every state is assumed to have either the same mean free path λ or the same relaxation time, whose size then cancels from the weak-field Hall coefficient. In r²SCAN with spin–orbit coupling the sheets are the program's coarser ones, since the run with the usual ones failed. The Hall tensors for assumed scattering in r²SCAN with spin–orbit coupling, at 295 K, and any bands' parts of them, come instead from further runs, in which our own code summed the weak-field limit of Chambers's formula over the sheets' triangles, with no orbits. Those sheets were cut at the usual accuracy.", "definitions": "The Hall tensor R is that of E = (R B) × J, and is negative for electrons. Its mean is a third of its trace. The Hall density is 1/|eR|, from that mean, and counts the carriers only for a single round pocket. ρλ is the resistivity times an equal path, and its mean is that of the mean conductivity. The Hall mobility is the size of the mean R over the mean resistivity, so in an anisotropic metal it mixes directions. It's left out where the anisotropy is extreme, or puts it above the mobility for every choice of axes. The ballistic conductance is per area of the named plane. x lies along a, y in the plane of a and b, and z at right angles to both.", "tests": "Our tests, as shares of a Hall tensor's largest component (or of 0.5e-10 m³/C, if that is more), for assumed scattering: in the main method, finer meshes and sheets moved about 4,000 metals' tensors at 0 K by a median 0.3%, about one in 100 by over 10%, and the worst by 56%. Our own sum over the triangles stands in for the orbits where the usual sheets failed, where ρλ differs over tenfold between directions, or where the tensors at 0 and 295 K lie very far apart. In PBEsol, VASP with BoltzTraP2 repeated 131 cells of up to 8 atoms within a median 2.5% for equal paths and 5% for equal times, though a tenth were over about 20% off, and the worst 73%. The finer settings moved the mean transverse magnetoresistance at 100 T nm by a median 0.3% of itself and up to 20%, where it's over 0.001%. HSE06's k-mesh is twice as coarse as the others', and neither it nor the phonons' meshes were tested.", "lab_check": "Our Hall coefficients missed their lab check, which was fixed beforehand for equal paths. In 15 nonmagnetic compounds at room temperature, two of them silicides and none an aluminide, the main method's differed from the measured ones by a median 59%, with one sign wrong, and 5 of 14 elements' signs were wrong too. For equal times the compounds' differed by 57%, with no sign wrong. With the phonons' own scattering they differed by 39%, with no sign wrong, in the 14 that gave a value. Most of the measurements are of films or were read off figures, and three doubtful ones were left out. Other studies of three of our worst misses, which we looked for only afterwards, differ from those used by up to tenfold and lie nearer to ours, so these figures may overstate our errors up to twofold.", "doubts": ["Some of these results are doubtful; see the notes after them."], "with_the_phonons'_scattering": "Its phonons weren't calculated, so its stability is unchecked too.", "Hall_coefficient_at_295_K_for_assumed_scattering_1e-10_m3_C": {"r²SCAN": {"equal_mean_free_paths": {"field along a": 0.582, "field along c": -14.0, "mean": -4.29}, "equal_relaxation_times": {"field along a": -1.73, "field along c": -20.8, "mean": -8.08}}, "PBEsol": {"equal_mean_free_paths": {"field along a": -0.213, "field along c": -9.99, "mean": -3.47}, "equal_relaxation_times": {"field along a": -1.85, "field along c": -15.0, "mean": -6.23}}, "LAK": {"equal_mean_free_paths": {"field along a": 0.829, "field along c": -16.2, "mean": -4.83}, "equal_relaxation_times": {"field along a": -1.53, "field along c": -23.5, "mean": -8.86}}, "HSE06": {"equal_mean_free_paths": {"field along a": 1.93, "field along c": -12.0, "mean": -2.73}, "equal_relaxation_times": {"field along a": -1.47, "field along c": -21.3, "mean": -8.08}}, "r²SCAN with spin–orbit coupling": {"equal_mean_free_paths": {"field along a": -1.41, "field along c": -15.2, "mean": -6.01}, "equal_relaxation_times": {"field along a": -3.25, "field along c": -23.8, "mean": -10.1}}}, "its_mean_for_equal_paths": {"sign": "All 5 methods with a value have it negative, though they share that assumption.", "range_across_methods_1e-10_m3_C": 3.28, "as_percent_of_their_mean_size": 77.0}, "from_that_mean": {"r²SCAN": {"sign": "as of electrons", "Hall_density_1e22_per_cm3": 1.46, "Hall_density_per_atom": 0.335, "Hall_mobility_for_each_nm_of_path_cm2_V_s": 1.5}, "PBEsol": {"sign": "as of electrons", "Hall_density_1e22_per_cm3": 1.8, "Hall_density_per_atom": 0.413, "Hall_mobility_for_each_nm_of_path_cm2_V_s": 1.24}, "LAK": {"sign": "as of electrons", "Hall_density_1e22_per_cm3": 1.29, "Hall_density_per_atom": 0.297, "Hall_mobility_for_each_nm_of_path_cm2_V_s": 1.69}, "HSE06": {"sign": "as of electrons", "Hall_density_1e22_per_cm3": 2.29, "Hall_density_per_atom": 0.527, "Hall_mobility_for_each_nm_of_path_cm2_V_s": 0.952}, "r²SCAN with spin–orbit coupling": {"sign": "as of electrons", "Hall_density_1e22_per_cm3": 1.04, "Hall_density_per_atom": 0.239, "Hall_mobility_for_each_nm_of_path_cm2_V_s": 1.97}}, "by_band_in_r²SCAN_for_equal_paths": {"about": "The bands near the Fermi level, upwards in energy, but for those with next to no part. Two that a screw axis sticks together on a face of the zone count as one.", "bands": [{"percent_of_the_conductivity": 0.6, "part_of_the_mean_Hall_coefficient_1e-10_m3_C": 0.96}, {"percent_of_the_conductivity": 11.9, "part_of_the_mean_Hall_coefficient_1e-10_m3_C": 1.6}, {"percent_of_the_conductivity": 15.2, "part_of_the_mean_Hall_coefficient_1e-10_m3_C": 0.03}, {"percent_of_the_conductivity": 16.4, "part_of_the_mean_Hall_coefficient_1e-10_m3_C": -1.1}, {"percent_of_the_conductivity": 15.8, "part_of_the_mean_Hall_coefficient_1e-10_m3_C": 0.212}, {"percent_of_the_conductivity": 22.7, "part_of_the_mean_Hall_coefficient_1e-10_m3_C": 3.59}, {"percent_of_the_conductivity": 17.5, "part_of_the_mean_Hall_coefficient_1e-10_m3_C": -9.56}, {"percent_of_the_conductivity": 0.0, "part_of_the_mean_Hall_coefficient_1e-10_m3_C": -0.018}]}, "magnetoresistance": {"about": "The rise of the resistivity in a field, in % and to no finer than 0.001, for equal paths. It depends only on the field times the path. A mean is over fields and currents along x, y and z. These values have no lab check.", "transverse_mean": {"r²SCAN": {"100 T nm": 2.4, "1000 T nm": 70.0}, "PBEsol": {"100 T nm": 2.4, "1000 T nm": 70.0}, "LAK": {"100 T nm": 2.5, "1000 T nm": 71.0}, "HSE06": {"100 T nm": 2.5, "1000 T nm": 73.0}, "r²SCAN with spin–orbit coupling": {"100 T nm": 2.1, "1000 T nm": 69.0}}, "longitudinal_mean": {"r²SCAN": {"100 T nm": 0.98, "1000 T nm": 18.0}, "PBEsol": {"100 T nm": 1.1, "1000 T nm": 20.0}, "LAK": {"100 T nm": 0.92, "1000 T nm": 18.0}, "HSE06": {"100 T nm": 0.91, "1000 T nm": 18.0}, "r²SCAN with spin–orbit coupling": {"100 T nm": 0.78, "1000 T nm": 16.0}}, "in_r²SCAN_at_100_T_nm": {"field along x": {"current along x": 1.4, "current along y": 5.1, "current along z": 0.67}, "field along y": {"current along x": 5.1, "current along y": 1.4, "current along z": 0.67}, "field along z": {"current along x": 1.5, "current along y": 1.5, "current along z": 0.14}}}, "Fermi_surface": {"r²SCAN": {"rho_lambda_1e-16_ohm_m2": {"along a": 71.0, "along c": 13.0, "mean": 28.5}, "mean_speed_1e5_m_s": 3.35, "ballistic_conductance_1e15_S_m2": {"(001)": 0.432, "(100)": 0.138, "(110)": 0.147, "(101)": 0.402, "(111)": 0.378}}, "PBEsol": {"rho_lambda_1e-16_ohm_m2": {"along a": 67.2, "along c": 13.0, "mean": 28.1}, "mean_speed_1e5_m_s": 3.23, "ballistic_conductance_1e15_S_m2": {"(001)": 0.434, "(100)": 0.145, "(110)": 0.153, "(101)": 0.405, "(111)": 0.382}}, "LAK": {"rho_lambda_1e-16_ohm_m2": {"along a": 73.2, "along c": 12.9, "mean": 28.5}, "mean_speed_1e5_m_s": 3.33, "ballistic_conductance_1e15_S_m2": {"(001)": 0.435, "(100)": 0.135, "(110)": 0.144, "(101)": 0.405, "(111)": 0.381}}, "HSE06": {"rho_lambda_1e-16_ohm_m2": {"along a": 73.8, "along c": 12.9, "mean": 28.6}, "mean_speed_1e5_m_s": 4.73, "ballistic_conductance_1e15_S_m2": {"(001)": 0.435, "(100)": 0.137, "(110)": 0.144, "(101)": 0.404, "(111)": 0.38}}, "r²SCAN with spin–orbit coupling": {"rho_lambda_1e-16_ohm_m2": {"along a": 76.5, "along c": 13.9, "mean": 30.6}, "mean_speed_1e5_m_s": 2.93, "ballistic_conductance_1e15_S_m2": {"(001)": 0.404, "(100)": 0.13, "(110)": 0.138, "(101)": 0.376, "(111)": 0.353}}}, "at_0_K": {"Hall_coefficient_1e-10_m3_C": {"r²SCAN": {"equal_mean_free_paths": {"field along a": 2.33, "field along c": -5.91, "mean": -0.418}, "equal_relaxation_times": {"field along a": -1.02, "field along c": -19.5, "mean": -7.17}}}, "largest_change_of_a_component_with_finer_meshes_and_sheets_in_r²SCAN": {"equal_mean_free_paths": {"1e-10_m3_C": 0.027, "percent_of_the_largest_component": 0.5}, "equal_relaxation_times": {"1e-10_m3_C": 0.058, "percent_of_the_largest_component": 0.3}}}, "copper_calculated_likewise": {"Hall_coefficient_at_295_K_1e-10_m3_C": {"with_the_phonons'_scattering": {"r²SCAN": -0.399, "PBEsol": -0.389, "RPBE": -0.477}, "equal_mean_free_paths": {"r²SCAN": -0.357, "PBEsol": -0.358, "LAK": -0.35, "HSE06": -0.375}, "equal_relaxation_times": {"r²SCAN": -0.452, "PBEsol": -0.453, "LAK": -0.444, "HSE06": -0.472}}, "transverse_magnetoresistance_at_100_T_nm_percent": {"r²SCAN": 0.027, "PBEsol": 0.027, "LAK": 0.027, "HSE06": 0.028}}, "structure_in_r²SCAN": {"conventional_cell": {"lengths_A": [9.9423, 9.9423, 4.1882], "angles_deg": [90.0, 90.0, 90.0]}, "primitive_vectors_A": [[9.9423, 0.0, 0.0], [0.0, 9.9423, 0.0], [0.0, 0.0, 4.1882]], "fractional_sites": [["Ni", 0.0621, 0.1868, 0.0003], ["Ni", 0.9379, 0.8132, 0.0003], ["Ni", 0.8132, 0.0621, 0.0003], ["Ni", 0.1868, 0.9379, 0.0003], ["Ni", 0.0868, 0.8226, 0.5024], ["Ni", 0.9132, 0.1774, 0.5024], ["Ni", 0.1774, 0.0868, 0.5024], ["Ni", 0.8226, 0.9132, 0.5024], ["Bi", 0.1205, 0.3496, 0.503], ["Bi", 0.8795, 0.6504, 0.503], ["Bi", 0.6504, 0.1205, 0.503], ["Bi", 0.3496, 0.8795, 0.503], ["Bi", 0.1674, 0.669, 0.9992], ["Bi", 0.8326, 0.331, 0.9992], ["Bi", 0.331, 0.1674, 0.9992], ["Bi", 0.669, 0.8326, 0.9992], ["S", 0.0, 0.0, 0.2525], ["I", 0.5, 0.5, 0.5305]]}, "notes_on_the_results": {"doubts": ["In HSE06 the program warned of a possible lower state, with a gap or unpaired spins, though true metals can get that warning too. None was searched for.", "For a field along at least one axis, the Hall coefficient's sign depends on the scattering.", "In r²SCAN its ρλ differs 5.5-fold between directions, so a polycrystal's Hall coefficient can lie far from this mean."]}, "run_times": ["r²SCAN relaxation of the crystal, with a search for lower electronic states, in our DFT code (18 atoms): 638 s on 32 vCPUs (AMD EPYC).", "r²SCAN Fermi sheets at 295 K, with their orbits in a magnetic field, in our DFT code (18 atoms): 414 s on 16 vCPUs (Intel Xeon).", "r²SCAN Fermi sheets at 0 K, with their orbits in a magnetic field, in our DFT code, 2 runs (18 atoms): 69 to 435 s each on 16 vCPUs (Intel Xeon).", "PBEsol Fermi sheets at 295 K, with their orbits in a magnetic field, in our DFT code (18 atoms): 355 s on 16 vCPUs (Intel Xeon).", "LAK Fermi sheets at 295 K, with their orbits in a magnetic field, in our DFT code (18 atoms): 266 s on 16 vCPUs (Intel Xeon).", "HSE06 Fermi sheets at 295 K, with their orbits in a magnetic field, in our DFT code (18 atoms): 1,151 s on 16 vCPUs (Intel Xeon).", "r²SCAN with spin–orbit coupling Fermi sheets at 295 K, with their orbits in a magnetic field, in our DFT code, in which at least one calculation stopped for want of memory: 1,132 s on 16 vCPUs (Intel Xeon).", "r²SCAN with spin–orbit coupling Fermi sheets at 295 K, with their orbits in a magnetic field, in our DFT code (18 atoms): 206 s on 16 vCPUs (AMD EPYC).", "r²SCAN with spin–orbit coupling Fermi sheets at 295 K, for the sum over their triangles, in our DFT code, in which at least one calculation stopped for want of memory (18 atoms): 949 s on 16 vCPUs (Intel Xeon).", "r²SCAN with spin–orbit coupling Fermi sheets at 295 K, for the sum over their triangles, in our DFT code (18 atoms): 1,244 s on 32 vCPUs (Intel Xeon)."]}